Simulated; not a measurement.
{"step": "Mo(PhEt)2* + O* → Mo(PhEt)* + cyclo[C(CH2CH3)(O)CHCHCHCHCH]*", "covered_by": "O*, 8 in the cell, or 4.6 a nm²", "abbreviations": {"PhEt": "ethylbenzene, C8H10"}, "face": "Mo(110)", "about": "Part of a network of reactions for the thermal atomic layer deposition of Mo on itself. The slab was cut from the crystal at rev-vdW-DF2's lattice (a = 3.149 Å), and is 6.7 Å thick, with its lowest 50% of atoms held. In rev-vdW-DF2's tests of this slab with Cl, CO and an adatom, a finer k-mesh than the energies' moved an energy of adsorption by up to 0.03 eV (1.5%), a wider cell (where the site was the same) by 0.02 eV (0.8%), and more held layers by 0.02 eV (0.9%), where the percentages are of those energies' mean size. ", "method": "Plane-wave PAW DFT in our DFT code. rev-vdW-DF2 made the structures and vibrations, from starts that learned potentials proposed, and r²SCAN+rVV10, optB88-vdW and RPBE are single points on those structures. optB88-vdW is close kin to rev-vdW-DF2, so their agreement shows little. RPBE has no dispersion, so it binds large fragments too weakly, to the slab and to each other. A star marks what is adsorbed. Energies are electronic, with no zero-point energy unless they say so. PET-MAD ran with D3 dispersion. The slab is Mo100, with its lowest 50 atoms held, in a cell of 1.75 nm² by 30 Å, with a dipole correction. Its k-mesh is 2×2 shifted for structures and 3×3 for energies, which are extrapolated from a Gaussian smearing of 0.2 eV. Each energy had a search for lower electronic states. rev-vdW-DF2's also tested for a magnet, and the other methods have spin only where it found one. In a bond or a structure the slab's atoms are marked (s) and the layer's (l), and z is from the slab's highest atom under the layer alone. Atoms count as bonded within 1.22 times the sum of their covalent radii plus 0.1 Å, and hollows of different stacking aren't told apart. Wavenumbers are with the slab held still, so by the reduced mass the stretch of a bond to one of its atoms is too low, by up to about half where that atom is much the lighter. The layer is held still too, so the stretch of a heavy atom's bond to one of its light atoms can be several times too low. The layer's copies are spectators, and whatever the equation names is added to them. Every structure has that same count, which stay whole on the slab but are arranged anew, and its energy is taken against the layer alone, as its own search arranged it, which needn't be the lowest way. What is added can squeeze the spectators into the rest of a small cell, which can cost more than on a wide face at this coverage. Only a metal atom that is added, bare or in a complex, may bond to spectators, and not if one of its ligands is their like. Any other bond to one counts as another species, and so as another step. Whether such a layer would form, or last at a process's temperature, isn't tested here. Each reactant and product is at its lowest found, in a cell of its own with the whole layer. But Mo(PhEt)2* was sought by landing the free molecule, so a lower form may lie behind a barrier. A path may pass through such a form, and the values still count from the given one.", "the_layer_alone_in_rev-vdW-DF2": {"copies_by_their_bonds": {"O to 3 Mo": 8}}, "search": "The learned potential PET-MAD began 64 scans, tried tops in 144 further arrangements of the spectators, and refined the lowest. DFT tried 4 of its lowest paths, and a lower one may exist. Moves between sites, of the spectators too, are taken to be faster than the step.", "known_errors": ["Against 15 barriers of small molecules on Ru, Rh, Ir and NiAl, derived from measurements (three are those of functionals that match molecular beams, one of them RPBE), the mean absolute error was 0.41 eV (46% of the mean size) in rev-vdW-DF2, 0.50 (55%) in r²SCAN+rVV10, 0.35 (39%) in optB88-vdW and 0.16 (18%) in RPBE. On average rev-vdW-DF2 put the 7 from the gas 0.56 eV (77%) too low, the 5 splittings on the surface 0.29 eV (31%) too low and the 3 recombinations 0.28 eV (22%) too high. In rev-vdW-DF2, 29 differences between them of over 0.2 eV (0.87 on average) were 58% off, and 86% had the right sign. So rev-vdW-DF2 missed our pass mark (0.2 eV and 25%, with differences under 50% off and 85% right in sign). RPBE met it. Trends between faces are barely tested. No measured case had a halogen, a precursor or a large ligand, or was on Mo or a silicide.", "In all 26 whole reactions that were checked against tabulated enthalpies (of metal halides, carbonyls and RuO₄), all four methods put the way from the gaseous precursor to the film too far uphill, by a mean 1.6 to 1.9 eV a molecule (47% to 57% of the mean size). Their spread doesn't show this error, and how it's shared among the steps is unknown.", "That check is of clean faces. Among spectators only two values were checked, water's binding among O on Ru and CO's barrier to burning among O on Rh (with 0.44 of a layer, against the measured 0.5), and the mean absolute error was 0.18 eV (20% of the mean size) in rev-vdW-DF2, 0.33 (37%) in r²SCAN+rVV10, 0.18 (21%) in optB88-vdW and 0.27 (30%) in RPBE. These are too few for a pass.", "A lower arrangement may exist. A fragment that is no step's reactant has seldom had such a start.", "Of 161 random states and tops on covered faces, a search twice as long from another seed found one lower by over 0.1 eV for 29 (18%), by 1.12 eV at most, and only a higher one for 25. It found one for 1 of the 2 that had none.", "In 14 random cases with no spin in the narrower cells, VASP's r²SCAN+rVV10 gave the saddles' heights over their two ends within 0.008 eV of this program's on average (1.0% of their mean size), and 0.04 eV at worst."], "outcome": "On the lowest proposed path DFT couldn't converge this step's saddle, so the barrier is only an estimate, which may be too high or too low. The top is no stationary point: DFT relaxed it with its reacting coordinates held where PET-MAD's path was highest, and with springs on any other bond within the adsorbate that was about to part. Its distances from the slab were held too, as a first relaxation slid away from that point or was otherwise unsound. ", "in_rev-vdW-DF2": {"apart": {"Mo(PhEt)2*": "C to 1 Mo (×3); C to 3 Mo; H to 1 Mo", "O*": "O to 3 Mo"}, "at_the_top": {"bonds_to_the_slab_Å": {"C27–Mo(s)": [2.29], "C30–Mo(s)": [2.41], "C32–Mo(s)": [2.35, 2.37, 2.62], "H33–Mo(s)": [2.12], "C34–Mo(s)": [2.19], "C36–Mo(s)": [2.34, 2.52, 2.66], "O38–Mo(s)": [2.0, 2.0, 2.09]}, "own_bonds_Å": {"C2–C6": 1.53, "Mo1–C9": 2.27, "C6–C9": 1.51, "Mo1–C10": 2.17, "C9–C10": 1.44, "Mo1–C12": 2.17, "C10–C12": 1.43, "Mo1–C14": 2.2, "C12–C14": 1.44, "Mo1–C16": 2.24, "C14–C16": 1.42, "Mo1–C18": 2.27, "C9–C18": 1.43, "C16–C18": 1.43, "C20–C24": 1.53, "C24–C27": 1.52, "Mo1–C28": 2.6, "C27–C28": 1.44, "Mo1–C30": 2.39, "C28–C30": 1.42, "Mo1–C32": 2.49, "C30–C32": 1.51, "Mo1–C34": 2.35, "C32–C34": 1.52, "C27–C36": 1.49, "C34–C36": 1.49}, "bader_charge_e": -1.73, "bader_charges_e": {"Mo1": 1.12, "C2": 0.02, "C6": 0.07, "C9": -0.1, "C10": -0.15, "C12": -0.14, "C14": -0.14, "C16": -0.14, "C18": -0.15, "C20": 0.02, "C24": 0.07, "C27": -0.14, "C28": -0.12, "C30": -0.29, "C32": -0.39, "C34": -0.37, "C36": -0.3, "O38": -1.05}, "work_function_eV": {"the_layer_alone": 5.01, "with_it": 4.03}, "moment_of_the_cell_μB": 0.28, "wavenumbers_cm-1": "30 38 45 49 58 75 78 89 96 114 140 165 182 201 226 231 244 266 335 336 350 353 370 373 386 407 408 417 430 472 476 492 531 550 559 580 597 607 617 675 713 742 753 756 780 790 812 818 834 838 858 864 877 932 956 959 974 978 980 994 995 1031 1040 1048 1055 1078 1101 1113 1118 1129 1167 1197 1212 1234 1235 1262 1275 1300 1316 1333 1354 1356 1370 1384 1405 1406 1414 1425 1430 1434 1439 1446 1447 1463 2544 2852 2873 2901 2908 2922 2946 2966 2982 2985 3002 3008 3018 3047 3062 3077 3079 3086 3098 3104", "to_the_nearest_spectators_Å": ["H37–O(l) 2.54", "H35–O(l) 2.68", "O38–O(l) 2.70"]}}, "notes": ["Some of the clean face's values are from a cell of another width.", "The clean face's top is no saddle.", "The two faces' tops are bound in unlike ways, so their difference includes a change of path."], "run_times": ["a search for a fragment's layers with the learned potential PET-MAD (137 atoms): 3,365 s on 16 vCPUs (AMD EPYC).", "anneals by molecular dynamics, and relaxations with a learned potential, and not DFT (108 atoms): 168 s on one shared H100.", "relaxations with a learned potential, and not DFT (108 atoms): 2 s on one shared H100.", "rev-vdW-DF2 relaxation of a slab in our DFT code, 4 runs (108 atoms): 84 to 111 s each on 16 vCPUs (AMD EPYC).", "rev-vdW-DF2 single point on a slab in our DFT code, with a search for lower electronic states, 2 runs (108 atoms): 78 to 362 s each on 16 vCPUs (AMD EPYC).", "a search for a fragment's poses with the learned potential PET-MAD (137 atoms): 719 s on 16 vCPUs (AMD EPYC).", "a search for a step's saddles with the learned potential PET-MAD, 2 runs (138 to 146 atoms): 7,329 to 8,432 s each on 16 vCPUs (AMD EPYC).", "a search for a fragment's poses among spectators with the learned potential PET-MAD (145 atoms): 660 s on 16 vCPUs (Intel Xeon).", "rev-vdW-DF2 search for a saddle and its ends in our DFT code, with the learned potential PET-MAD choosing the steps (146 atoms): 8,666 s on 16 vCPUs (Intel Xeon).", "a run of our DFT code that needed more memory, 2 runs (108 to 146 atoms): 239 to 287 s each on 16 vCPUs (AMD EPYC).", "rev-vdW-DF2 single point on a slab in our DFT code, with a search for lower electronic states, 2 runs (108 to 146 atoms): 292 to 779 s each on 32 vCPUs (AMD EPYC).", "r²SCAN+rVV10 single point on a slab in our DFT code, with a search for lower electronic states (108 atoms): 462 s on 16 vCPUs (AMD EPYC).", "optB88-vdW single point on a slab in our DFT code, with a search for lower electronic states (108 atoms): 135 s on 16 vCPUs (AMD EPYC).", "RPBE single point on a slab in our DFT code, with a search for lower electronic states (108 atoms): 143 s on 16 vCPUs (AMD EPYC).", "rev-vdW-DF2 relaxation of a held top in our DFT code, with the learned potential PET-MAD choosing the steps (146 atoms): 393 s on 16 vCPUs (AMD EPYC).", "r²SCAN+rVV10 single point on a slab in our DFT code, with a search for lower electronic states (146 atoms): 676 s on 32 vCPUs (Intel Xeon).", "optB88-vdW single point on a slab in our DFT code, with a search for lower electronic states (146 atoms): 1,986 s on 32 vCPUs (Intel Xeon).", "RPBE single point on a slab in our DFT code, with a search for lower electronic states (146 atoms): 358 s on 32 vCPUs (AMD EPYC).", "rev-vdW-DF2 force constants of an adsorbate by finite differences in our DFT code, 7 runs (146 atoms): 2,308 to 7,108 s each on 16 vCPUs (AMD EPYC, Intel Xeon)."]}